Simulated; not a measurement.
{"formula": "C14H15ClN2O2S", "space_group": "P-1", "property": "band gap", "method": {"name": "HSE06, without phonons or spin–orbit coupling, but for the values that name the coupling", "program": "dft", "known_error": ""}, "notes": ["HSE06's band edges were sought on its k-mesh, at points where the ground state's bands lie at or near their edges, and where its own levels pointed to a narrower gap. So a place that symmetry doesn't fix is usually taken from those bands, and is only rough.", "Coordinates of k are in the reciprocal axes of the conventional cell."], "values": {"band_gap_eV": 3.78, "gap_type": "indirect", "valence_top_at": "zone-boundary point k = (0.5, 0.5, 0)", "conduction_bottom_at": "Γ", "least_direct_gap_eV": 3.86, "least_direct_gap_at": "near k = (0.21, 0.21, 0.03)", "band_gap_with_spin_orbit_eV": 3.78}, "structure": {"cell": {"a": 7.22, "b": 9.216, "c": 11.935, "alpha": 72.55, "beta": 88.58, "gamma": 69.84}, "sites": [["C", "2i", -0.0013, 0.2747, 0.3287], ["C", "2i", 0.0048, 0.8866, 0.1481], ["C", "2i", 0.1164, 0.9827, 0.1682], ["C", "2i", 0.1222, 0.1894, 0.2482], ["C", "2i", 0.1296, 0.7243, 0.1366], ["C", "2i", 0.1513, 0.6174, 0.3617], ["C", "2i", 0.1828, 0.3042, 0.9127], ["C", "2i", 0.1945, 0.0744, 0.8502], ["C", "2i", 0.2215, 0.5978, 0.2554], ["C", "2i", 0.2361, 0.4993, 0.4685], ["C", "2i", 0.34, 0.9268, 0.8295], ["C", "2i", 0.3792, 0.4565, 0.2578], ["C", "2i", 0.392, 0.3601, 0.4681], ["C", "2i", 0.4652, 0.3373, 0.3636], ["H", "2i", -0.0187, 0.1867, 0.4094], ["H", "2i", 0.0297, 0.7266, 0.3621], ["H", "2i", 0.0716, 0.348, 0.3529], ["H", "2i", 0.0833, 0.5782, 0.0385], ["H", "2i", 0.1475, 0.6452, 0.7152], ["H", "2i", 0.1389, 0.2744, 0.1656], ["H", "2i", 0.1825, 0.5148, 0.5511], ["H", "2i", 0.2511, 0.7367, 0.0823], ["H", "2i", 0.2696, 0.109, 0.2898], ["H", "2i", 0.2989, 0.8205, 0.867], ["H", "2i", 0.3437, 0.9467, 0.7346], ["H", "2i", 0.4281, 0.1508, 0.8661], ["H", "2i", 0.436, 0.4394, 0.176], ["H", "2i", 0.4116, 0.7717, 0.6344], ["H", "2i", 0.4877, 0.9035, 0.8661], ["O", "2i", 0.0192, 0.0924, 0.2213], ["O", "2i", 0.2878, 0.9608, 0.1433], ["N", "2i", 0.009, 0.6671, 0.0752], ["N", "2i", 0.2789, 0.18, 0.8688], ["S", "2i", 0.3078, 0.4078, 0.9525], ["Cl", "2i", 0.4972, 0.2114, 0.6012]], "relaxed_in": "r²SCAN+rVV10", "starting_structure": "a measured one from the Crystallography Open Database"}, "ground_state": {"method": "r²SCAN+rVV10", "program": "dft", "energy_above_hull_meV_per_atom": 210, "band_gap_eV": 2.99, "magnetic_order": "none"}, "notes_on_the_results": {"notes": ["Spin–orbit coupling doesn't change the gap in r²SCAN on this structure, and so is taken not to change HSE06's.", "The remaining notes are on the crystal's structure and ground state.", "Its volume ends 6% smaller than in the measured structure from which it began. The calculation leaves out thermal and zero-point expansion."]}, "run_times": {"this_property": ["HSE06 single point with band energies (70 atoms, 12 k-points, bands at 7 k-points): 66 s on 32 vCPUs (Intel Xeon).", "r²SCAN single point, 2 runs (70 atoms): 13 s (60 k-points) and 18 s (18 k-points) on 16 vCPUs.", "r²SCAN single point with band energies, 2 runs (70 atoms, 18 k-points): 27 s (bands at 95 k-points) and 39 s (bands at 44 k-points) on 16 vCPUs.", "r²SCAN+SOC single point with band energies (70 atoms, 18 k-points, with a search for the band edges over many further k-points): 57 s on 16 vCPUs (Intel Xeon).", "Together these used 76 vCPU-minutes.", "Of these, the runs added for a study of the band edges with spin–orbit coupling (methods run: r²SCAN, r²SCAN+SOC) used 41 vCPU-minutes.", "A calculation may also rest on runs that weren't added for it."]}}